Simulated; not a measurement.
{"formula": "Eu2PI", "space_group": "R-3m", "property": "shifts of the vibrations at Γ with pressure", "method": {"name": "harmonic modes at Γ, from force constants by displacements in r²SCAN+rVV10, in cells with 2% less and more volume, with the shape and atoms relaxed, in the same magnetic order", "program": "The DFT code, with our own scripts for the modes and their slopes", "known_error": "In our only test on a metal, Sb, the slope was nearly twice the measured one, while in 14 insulators without moments, half of 62 measured slopes, all under 10 cm⁻¹ per GPa, were met within 0.4."}, "notes": ["A Grüneisen parameter is −d ln ν/d ln V, and a slope is that times the frequency over the bulk modulus, both at zero pressure and 0 K.", "In our tests, two codes' Grüneisen parameters differed by up to 0.15 for lines above 170 cm⁻¹, and mostly by up to 0.4 for those from 90 to 150, and none under 90 was compared. For a line near 90 cm⁻¹ that pressure softens fast, they were −5.9 and −4.4.", "In our tests on 20 non-magnetic metals in r²SCAN, 1.5 times the k-points along each axis changed the highest line's Grüneisen parameter by 3% or less in 18, and by 10 and 14% in the other two.", "The k-points can move a metal's low modes far: in our tests a denser mesh raised one by half in one metal, and made a large imaginary one real in another.", "The values leave out spin–orbit coupling.", "The remaining notes are on the crystal's structure and ground state.", "r²SCAN can make the volume of a compound of divalent Eu 5% too small."], "caution": "Some of these results are doubtful; see the notes after them.", "values": {"highest_mode_slope_cm-1_per_GPa": 6.0, "highest_mode_gruneisen_parameter": 0.93, "least_gruneisen_parameter_of_modes_from_50_cm-1": 0.9, "modes": [{"frequency_cm-1": 74, "symmetry": "Eu", "allowed_in": "infrared", "gruneisen_parameter": 3.0, "slope_cm-1_per_GPa": 6.4, "kinetic_energy_and_motion": "I 72%, Eu 26%"}, {"frequency_cm-1": 87, "symmetry": "Eg", "allowed_in": "Raman", "gruneisen_parameter": 1.4, "slope_cm-1_per_GPa": 3.6, "kinetic_energy_and_motion": "Eu 100%"}, {"frequency_cm-1": 99, "symmetry": "A2u", "allowed_in": "infrared", "gruneisen_parameter": 2.6, "slope_cm-1_per_GPa": 7.4, "kinetic_energy_and_motion": "I 72%, Eu 27%"}, {"frequency_cm-1": 120, "symmetry": "A1g", "allowed_in": "Raman", "gruneisen_parameter": 0.9, "slope_cm-1_per_GPa": 3.0, "kinetic_energy_and_motion": "Eu 100%"}, {"frequency_cm-1": 227, "symmetry": "Eu", "allowed_in": "infrared", "gruneisen_parameter": 1.13, "slope_cm-1_per_GPa": 7.3, "kinetic_energy_and_motion": "P 91%; stretches Eu–P"}, {"frequency_cm-1": 228, "symmetry": "A2u", "allowed_in": "infrared", "gruneisen_parameter": 0.93, "slope_cm-1_per_GPa": 6.0, "kinetic_energy_and_motion": "P 92%; stretches Eu–P"}], "bulk_modulus_GPa": 35, "percent_change_of_axes_for_1_percent_of_volume": {"a": 0.3, "c": 0.4}}, "structure": {"cell": {"a": 4.354, "c": 22.654}, "sites": [["Eu", "6c", 0, 0, 0.2666], ["P", "3a", 0, 0, 0], ["I", "3b", 0, 0, 0.5]], "relaxed_in": "r²SCAN+rVV10", "starting_structure": "a measured one from the Crystallography Open Database"}, "ground_state": {"method": "r²SCAN+rVV10", "program": "dft", "energy_above_hull_meV_per_atom": 0, "magnetic_order": "ferromagnetic", "kind_of_order_is_decided_in_this_method": false}, "notes_on_the_results": {"notes": ["If it's really a metal, free electrons largely hide the infrared lines.", "A separate calculation of its harmonic spectrum, by frozen waves, found no imaginary mode at its own wavevectors.", "The remaining notes are on the crystal's structure and ground state.", "Its volume ends 6% smaller than in the measured structure from which it began, which is beyond the usual error.", "The magnetic order is undecided, since the lowest states are too close to rank with confidence.", "r²SCAN puts europium's filled 4f states too high, which often closes a gap, and then makes its magnetic order unreliable. In that functional the crystal's electrons nearly fill whole bands, so the real one may well be a semiconductor.", "Spin–orbit coupling takes the ground state's density of states at the Fermi level from 0.41 to 0.97 per eV per atom. So large a change may come from a sharp peak, and is then unreliable.", "r²SCAN+rVV10 can choose the wrong magnetic order in a metal."]}, "run_times": {"this_property": ["r²SCAN+rVV10 relaxation in a fixed cell, 5 runs (4 atoms, 2,025 k-points, spin-polarised): from 19 s (1 step) to 36 s (3 steps) on 16 vCPUs (AMD EPYC), summing to 2.1 min.", "r²SCAN+rVV10 finite-difference Γ-point phonons with their ground state, 3 runs (4 atoms, 1,728 k-points, spin-polarised): 7.7 to 8.9 min each on 16 vCPUs (Intel Xeon), summing to 25 min.", "Together these used 7.1 vCPU-hours."]}}